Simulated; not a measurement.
{"formula": "Rb2MgPa2Te6", "space_group": "C2/m", "property": "band gap", "method": {"name": "HSE06, without phonons or spin–orbit coupling", "program": "dft", "known_error": "We have no test on such magnets, and in our tests on four magnetic dioxides of actinides HSE06 missed the measured gap by 0.3 eV on average."}, "notes": ["HSE06's band edges were sought on its k-mesh, at points where the ground state's bands lie at or near their edges, and where its own levels pointed to a narrower gap. So a place that symmetry doesn't fix is usually taken from those bands, and is only rough.", "Spin–orbit coupling, which is left out, splits a partly filled f shell, and may change this gap markedly.", "Coordinates of k are in the reciprocal axes of the conventional cell.", "The remaining notes are on the crystal's structure and ground state.", "Few compounds of Pa have been made, so a missing competing phase is likelier than usual.", "A partly filled 5f shell has several states in r²SCAN, and a calculation can end in one that is up to 0.1 eV per atom above the lowest, with another gap and another ranking of the magnetic orders.", "r²SCAN+rVV10 can choose the wrong magnetic order, or give one to a crystal that really has none."], "caution": "The crystal's structure or ground state is in some doubt; see the notes after the results.", "structure": {"cell": {"a": 7.663, "b": 13.233, "c": 8.99, "beta": 106.71}, "sites": [["Rb", "4g", 0, 0.1681, 0], ["Mg", "2c", 0, 0, 0.5], ["Pa", "4h", 0, 0.3327, 0.5], ["Te", "4i", 0.2625, 0, 0.301], ["Te", "8j", 0.2326, 0.1627, 0.6999]], "relaxed_in": "r²SCAN+rVV10", "starting_structure": "a calculated one from the Alexandria database"}, "values": {"band_gap_eV": 2.21, "gap_type": "indirect", "valence_top_at": "Γ", "conduction_bottom_at": "near k = (0.33, 1, −0.37)", "least_direct_gap_eV": 2.26, "least_direct_gap_at": "near k = (0.33, 1, −0.37)", "band_gap_with_spin_orbit_eV": null}, "ground_state": {"method": "r²SCAN+rVV10", "program": "dft", "energy_above_hull_meV_per_atom": 30, "band_gap_eV": 0.81, "band_gap_with_spin_orbit_eV": 0.61, "magnetic_order": "antiferromagnetic"}, "notes_on_the_results": {"notes": ["HSE06 with spin–orbit coupling isn't set up here for magnets. The change that the coupling makes in r²SCAN+rVV10 would leave a gap of 2.01 eV, but what it does to this partly filled shell there needn't hold in HSE06.", "The remaining notes are on the crystal's structure and ground state.", "The ground state's moments on protactinium are the spins alone, without the orbital moments that spin–orbit coupling brings. The real moments on protactinium, and their order, may be quite different, or they may vanish."]}, "run_times": {"this_property": ["HSE06 single point with band energies (11 atoms, 3×3×3 k-mesh, bands at 6 k-points, spin-polarised): 9.2 min on 16 vCPUs (Intel Xeon).", "HSE06 single point with band energies (11 atoms, 3×3×3 k-mesh, bands at 6 k-points, spin-polarised): 4.3 min on 32 vCPUs (Intel Xeon).", "PBEsol+U single point, 2 runs (11 atoms, 8 k-points, spin-polarised): 40 s to 3.4 min each on 4 vCPUs (Intel Xeon).", "PBEsol+U search for the lowest filling of the orbitals (11 atoms, 8 k-points, spin-polarised, light settings): 7.8 min on 4 vCPUs (Intel Xeon).", "Together these used 5.6 vCPU-hours."]}}